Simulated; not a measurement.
{"formula": "ZrTi2N", "space_group": "Cmmm", "property": "electron–phonon coupling and superconductivity", "method": {"name": "Harmonic phonons and their coupling to the electrons by linear response in r²SCAN, without spin–orbit coupling, and then the isotropic Eliashberg equations, with an assumed μ* of 0.13, the conventional value (arXiv:cond-mat/9604124), which we take at the phonons' root mean square energy", "program": "dft", "known_error": "In our tests on 39 superconductors it gave 0.3 to 5.5 times the measured transition temperature, and typically 1.3 times, on 20 its λ was typically 1.5 times the value inferred from experiment, and a few metals that hardly superconduct, or don't, got transitions of up to 12 K."}, "notes": ["The mesh of phonons stands for a supercell 13 Å wide. The electrons' smearing of 0.4 eV, with which the phonons were calculated, can hide a weak charge-density wave. For the sums over the Fermi surface, the phonons and their coupling were interpolated onto a much denser mesh.", "A transition temperature of zero means that none was found down to 0.1 K."], "caution": "Some of these results are doubtful; see the notes after them.", "values": {"electron_phonon_coupling_lambda": 0.23, "lambda_by_the_element_that_moves": {"Zr": 0.08, "Ti": 0.11, "N": 0.04}, "three_lowest_branches_share_of_lambda_percent": 38, "most_strongly_coupled_share_of_the_zone_that_gives_half_of_lambda_percent": 37, "superconducting_temperature_K": 0.0, "superconducting_temperature_at_other_mu_star_K": {"0.10": 0, "0.16": 0}, "superconducting_temperature_anisotropic_K": 0.0, "sommerfeld_coefficient_with_phonon_enhancement_mJ_per_K2_per_mol_of_formula_units": 4.3, "states_of_both_spins_at_fermi_level_per_eV_per_atom": 0.37, "plasma_energy_eV": 3.5, "root_mean_square_fermi_speed_1e6_m_per_s": 0.44, "coupling_weighted_logarithmic_mean_phonon_energy_meV": 29, "coupling_weighted_root_mean_square_phonon_energy_meV": 38, "lambda_times_mean_square_phonon_energy_meV2": 330, "phonon_energy_below_which_half_of_lambda_lies_meV": 28, "highest_phonon_energy_meV": 78}, "structure": {"cell": {"a": 4.665, "b": 8.489, "c": 3.058}, "sites": [["Zr", "2a", 0, 0, 0], ["Ti", "4j", 0, 0.3394, 0.5], ["N", "2b", 0.5, 0, 0]], "relaxed_in": "r²SCAN", "starting_structure": "a calculated one, made by putting other elements into a structure from the Materials Project or the Crystallography Open Database and relaxing it with the learned potential PET-OMat"}, "ground_state": {"method": "r²SCAN", "program": "dft", "energy_above_hull_meV_per_atom": 0, "magnetic_order": "none"}, "notes_on_the_results": {"notes": ["With an eighth of the points on the mesh for the Fermi surface, λ comes out 2% lower. The full mesh's density of states is within 3% of the converged one. The phonons' own mesh wasn't refined. At q = (0.5, 0.5, 0) and q = (0.5, 0.5, 0.5) in the reciprocal axes of the cell that is given, where a distortion would double the primitive cell, the phonons are merely interpolated, so an instability there could be missed."]}, "run_times": {"this_property": ["r²SCAN single point (4 atoms, 144 k-points): 5 s on 4 vCPUs (AMD EPYC).", "r²SCAN relaxation, 2 runs (4 atoms, 3 steps): 7 s (648 k-points) and 27 s (3,672 k-points) on 4 vCPUs.", "r²SCAN DFPT electron–phonon coupling with its ground state, Boltzmann resistivity and Eliashberg equations (4 atoms, 864 k-points, 32-point q-mesh, 16,384-point fine k- and q-mesh): 64 min on 60 vCPUs (Intel Xeon).", "Together these used 64 vCPU-hours."]}}